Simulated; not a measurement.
{"material": "amorphous Sb₁₉Se₄₇S₃₄", "nominal_atomic_percent": {"S": 34.0, "Sb": 19.0, "Se": 47.0}, "how_its_cells_were_made": "A learned potential (a NEP) cooled 6 melts of about 100 atoms (starting temperature 1200 K) at 0.7 K/ps, under 0.3 GPa, and another, PET-MAD, annealed them. VASP, in r²SCAN+rVV10 without spin, then relaxed each glass's atoms and volume at 0 K. The melts were cooled under a load, which was chosen to bring six trial glasses near their measured densities. So fast a quench leaves more disorder than a real glass has, and the composition may really crystallise or unmix.", "cell": "Number 2 of 6. One cell's values scatter about the glass's.", "atoms_in_the_cell": {"S": 35, "Sb": 20, "Se": 48}, "structure": {"method": "A learned potential's quench, last relaxed in r²SCAN+rVV10 by our DFT code.", "cubic_cell_side_angstrom": 14.464, "positions_angstrom": {"S": [[1.68, 6.1, 11.02], [10.86, 2.3, 13.28], [7.18, 5.92, 14.41], [13.8, 6.79, 3.8], [10.86, 8.63, 2.97], [2.56, 2.86, 8.24], [2.27, 12.03, 3.34], [1.39, 7.51, 9.55], [7.78, 1.11, 8.59], [7.01, 5.8, 5.88], [3.88, 12.98, 12.02], [11.71, 3.12, 9.39], [1.63, 1.06, 11.21], [9.2, 11.16, 5.29], [11.03, 10.44, 11.11], [9.68, 5.0, 12.0], [7.45, 12.7, 11.71], [14.39, 10.45, 9.71], [6.18, 9.6, 12.93], [1.47, 0.56, 5.55], [1.0, 10.54, 7.91], [9.58, 2.83, 3.72], [14.4, 2.17, 11.33], [2.22, 0.06, 0.87], [2.79, 11.43, 11.26], [0.5, 11.27, 0.46], [5.44, 4.74, 9.17], [6.36, 3.21, 12.47], [9.74, 3.95, 13.84], [10.58, 6.76, 12.1], [3.68, 4.04, 2.67], [5.87, 10.59, 3.95], [8.18, 11.47, 8.78], [6.34, 13.0, 6.47], [10.83, 5.91, 5.75]], "Sb": [[4.62, 8.18, 11.66], [0.51, 13.18, 2.01], [9.01, 9.48, 9.8], [1.28, 0.76, 8.06], [7.42, 12.03, 2.26], [1.31, 5.44, 2.98], [12.63, 11.48, 14.25], [8.88, 7.29, 4.89], [4.65, 2.34, 9.44], [8.43, 4.07, 6.84], [7.11, 10.66, 6.47], [3.95, 13.65, 2.38], [11.11, 14.41, 1.27], [3.9, 12.84, 6.19], [7.72, 0.2, 13.14], [10.57, 7.3, 0.89], [11.31, 4.72, 3.68], [5.34, 6.45, 2.95], [13.32, 9.0, 2.75], [10.79, 11.04, 7.17]], "Se": [[5.5, 12.34, 0.6], [6.9, 5.25, 12.4], [5.61, 13.29, 10.64], [13.06, 3.34, 5.21], [9.23, 13.04, 0.01], [1.01, 6.44, 7.63], [10.45, 8.52, 7.85], [4.35, 6.84, 0.46], [8.6, 5.98, 2.67], [11.61, 12.01, 2.2], [6.89, 1.89, 6.71], [3.77, 4.98, 5.67], [14.26, 9.35, 6.52], [5.04, 9.38, 9.38], [12.77, 10.82, 5.4], [3.23, 13.62, 8.6], [7.21, 1.55, 1.8], [0.36, 3.45, 14.14], [3.2, 7.53, 4.14], [4.42, 3.64, 0.64], [12.74, 1.26, 4.17], [1.55, 4.19, 5.29], [10.81, 12.58, 11.25], [9.18, 9.36, 0.03], [5.08, 1.38, 0.68], [14.3, 3.51, 1.94], [13.0, 8.46, 0.22], [13.88, 3.36, 9.42], [7.14, 14.42, 3.51], [13.28, 4.89, 13.05], [3.64, 0.79, 5.23], [6.84, 7.89, 9.2], [0.19, 6.73, 12.58], [3.38, 6.15, 7.69], [7.64, 4.54, 9.33], [13.03, 14.19, 14.04], [11.13, 1.88, 7.58], [2.09, 7.42, 0.82], [2.31, 9.07, 2.5], [9.74, 1.22, 11.72], [10.45, 1.01, 4.65], [6.81, 8.78, 3.01], [8.12, 8.56, 12.55], [14.34, 12.47, 10.56], [3.39, 2.34, 11.8], [2.76, 9.71, 12.68], [12.39, 13.48, 9.71], [9.68, 0.09, 8.18]]}}, "density": {"method": "The volume that VASP's r²SCAN+rVV10 gave after the learned potential's quench.", "known_error": "It was about 4% under the measured density in 32 chalcogenide glasses and films.", "g_per_cm3": 4.03}, "thermal_conductivity": {"method": "Calculated by the harmonic theory of Allen and Feldman, in r²SCAN+rVV10 without spin, by our plane-wave PAW DFT code. That relaxed the cell's atoms again at its volume, to 0.003 eV/Å, and found its force constants by perturbation theory, at 300 eV and Γ. They were interpolated to 4×4×4 wavevectors. The long-ranged forces of the Born charges are left out in this cell, where the filled and empty levels at that k-point, which may be a defect's, lie within 0.5 eV, and the levels there are smeared by 0.05 eV. A mode's diffusivity sums its couplings to the others by the heat flux, and we gave that sum's delta function a Gaussian's standard deviation of 0.39 meV, which is four spacings of the lower half of the modes. The modes have Bose–Einstein statistics, and the structure is frozen at every temperature. Anharmonicity, the long free paths of sound waves, any electrons' heat and a film's interfaces are left out.", "known_error": "It usually reads low, and it failed its check on changes. For about 35 chalcogenide glasses and films at room temperature, it gave a median of about 0.75 of the measured value, and 0.6 to 1.15 for eight in ten. Most bulk selenides read about 0.7, as did Ge₂Sb₂Te₅, the best-measured film, while one laboratory's films and two Te-rich glasses mostly read high. It followed the changes among bulk Ge–Ga–Se glasses, but among like tellurides it did worse than assuming none. Other temperatures are unchecked, and many such glasses soften or crystallise below 600 K.", "at_300_k_w_per_m_k": 0.145, "along_x_y_and_z_at_300_k_w_per_m_k": [0.164, 0.129, 0.143], "by_temperature_w_per_m_k": {"100 K": 0.134, "150 K": 0.141, "200 K": 0.143, "250 K": 0.145, "300 K": 0.145, "400 K": 0.146, "500 K": 0.146, "600 K": 0.147}}, "run_times": ["r²SCAN+rVV10 relaxation, perturbation theory and Allen–Feldman sums in our DFT code (103 atoms): 847 s on 16 vCPUs (AMD EPYC)."]}